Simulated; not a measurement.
{"subject": "Diffusion of N as an interstitial along the coincidence interface of Si-terminated CoSi2(111) with Ta-terminated WC-type TaN(0001)", "series": ["Interstitials diffusing along the coincidence interface of Si-terminated CoSi2(111) with Ta-terminated WC-type TaN(0001), in which the moving element changes", "Diffusion of N as an interstitial along interfaces of CoSi2 (fluorite), in which the liner or cap changes"], "method": "Plane-wave PAW r²SCAN, at a cutoff of 510 eV, with no spin–orbit coupling, zero-point energy, tunnelling or entropy. The periodic cell has 189 sites and one defect, 9.9 Å from its images. Its size is fixed, as are the atoms at its second interface, 15.5 Å away through the CoSi2 and 11.0 Å on the other side. The perfect crystal's cell has 96 sites, and meshes that are about as dense. A learned potential proposed the defect's forms and the hops between them, some of several atoms at once, from 4.5 Å into the CoSi2, where heights are negative, to 1.0 Å beyond the interface. The guest wasn't tried on the sites of the TaN or inside that, where it may lie lower. An optimiser of ours then relaxed on r²SCAN's forces the forms that might be lowest, and the forms and saddles of the lowest routes, aiming at 0.03 eV/Å, on 4 k-points and with a Gaussian smearing of 0.25 eV. Those runs had no spin. For some lesser hop it found only a path that stays under the route's top, and no saddle. Hops in which atoms pass from site to site in a ring round the cell, or that take an antisite about half its width from the rest of the defect, were left out. Each relaxed hop was traced from end to end, in steps that move no atom by more than about 1 Å, so a short one may have no points but its ends and its top. No frequencies were calculated. Each energy is a single point on 24 k-points, with a search for lower electronic states, extrapolated from a smearing of 0.15 eV. There the program solves a few k-points and interpolates to the rest, and the search's trials take a coarser mesh. The other methods are such single points on r²SCAN's deciding structures, on 24 k-points, scaled to their own volume of CoSi2: PBEsol (480 eV, lengths × 0.9993) and RPBE (480 eV, lengths × 1.0144). Lengths, charges and moments are r²SCAN's. A route is a chain of hops that carries N on without end, at least partly along the named direction, and its migration barrier is its highest point over that defect's lowest form. Each migration barrier counts from the lowest state in its own cell, so where the interface binds the mover it can have a higher one than the crystal and still carry more.", "known_errors": "In random cases without a gap, a second search, twice as hard and on another potential, changed the easiest direction's value by 0.03 eV on average (2% of the mean value), and by over 0.1 eV in 4 of 32, and the other direction's by 0.02 eV on average (1% of the mean value), and by over 0.1 eV in 3 of 32. In tests, mostly of metals' grain boundaries, a new search in a cell of about twice the area changed the easiest direction's value by 0.15 eV on average (8% of the mean value), and by over 0.1 eV in 7 of 12, and the other direction's by 0.13 eV on average (6% of the mean value), and by over 0.1 eV in 3 of 11. One ordered boundary or interface at 0 K isn't a real one, which is more disordered and has many routes. ", "lab_check": "This sort missed its lab check, of activation energies along wires' interfaces. Differences between liners or caps were off by 0.39 eV, or 128% of their measured size. Real liners and caps are often amorphous, and ours are crystals.", "clean_interface": {"method": "r²SCAN", "surface_cells_of_wire_and_partner": [7, 12], "angle_between_their_shortest_lattice_vectors_deg": 10.9, "wire_strain_percent": 0, "partner_principal_strains_percent": [-2.2, -2.2], "wire_thickness_A": 15.5, "partner_thickness_A": 11.0, "wire_atoms_in_a_full_layer": 21, "wire_atoms_added_at_the_interface": 0, "wires_outer_layers": [{"atoms": 21, "spacing_from_the_partners_first_layer_A": 2.78}], "pairs_across_the_interface": {"Co-N": {"shortest_A": 3.96}, "Co-Ta": {"shortest_A": 2.75, "within_3.55_A": {"pairs_per_nm2": 21.0, "mean_A": 3.06}}, "Si-N": {"shortest_A": 3.57}, "Si-Ta": {"shortest_A": 2.42, "within_3.37_A": {"pairs_per_nm2": 25.7, "mean_A": 2.79}}}, "a_layer_of_the_wire": "It has 3 planes, over which its values are means. The outermost plane is 2.15 Å from the partner's first layer.", "work_of_separation_J_m2": 3.88, "work_of_parting_one_layer_within_the_wire_J_m2": 2.96, "found_by": "learned potentials' searches over translations and the number of the wire's formula units, with the lowest forms relaxed in r²SCAN. The orientation and termination were chosen, and the interface was kept sharp."}, "at_the_interface": [{"defect": "N as an interstitial", "searched": {"PET-MAD": {"starts": 207, "forms": 106, "paths": 377}, "r²SCAN": {"forms": 27, "paths": 25, "further_tops_looked_at": 32}}, "forms": [{"form": "A", "N": {"height_A": -0.1, "neighbours_A": {"Si": [1.73], "Co": [1.98], "Ta": [2.0, 2.06, 2.12]}, "next_atom_beyond_those_A": 2.67, "Voronoi_volume_A3": 9.6, "Bader_charge_e": -1.9}, "over_the_lowest_form_eV": {"r²SCAN": 0.0}}, {"form": "B", "N": {"height_A": -0.11, "neighbours_A": {"Si": [1.75], "Co": [1.96], "Ta": [2.0, 2.09, 2.09]}, "next_atom_beyond_those_A": 2.67, "Voronoi_volume_A3": 9.5, "Bader_charge_e": -1.88}, "over_the_lowest_form_eV": {"r²SCAN": 0.07}}, {"form": "C", "N": {"height_A": -0.09, "neighbours_A": {"Si": [1.78], "Ta": [2.01, 2.05, 2.15], "Co": [2.05]}, "next_atom_beyond_those_A": 2.7, "Voronoi_volume_A3": 9.9, "Bader_charge_e": -1.84}, "over_the_lowest_form_eV": {"r²SCAN": 0.09}}, {"form": "D", "N": {"height_A": -0.1, "neighbours_A": {"Si": [1.72], "Ta": [1.98, 2.08, 2.11], "Co": [2.01]}, "next_atom_beyond_those_A": 2.66, "Voronoi_volume_A3": 9.7, "Bader_charge_e": -1.89}, "over_the_lowest_form_eV": {"r²SCAN": 0.09}}, {"form": "E", "N": {"height_A": -0.09, "neighbours_A": {"Si": [1.71], "Ta": [1.96, 2.09, 2.13], "Co": [2.06]}, "next_atom_beyond_those_A": 2.66, "Voronoi_volume_A3": 9.8, "Bader_charge_e": -1.9}, "atoms_between_sites": ["Co", "N", "Si", "Si"], "host_atoms_well_off_their_sites": 2, "over_the_lowest_form_eV": {"r²SCAN": 0.56}}, {"form": "F", "N": {"height_A": -0.0, "neighbours_A": {"Si": [1.82], "Co": [1.87], "Ta": [2.02, 2.02, 2.16]}, "next_atom_beyond_those_A": 2.93, "Voronoi_volume_A3": 10.0, "Bader_charge_e": -1.9}, "atoms_between_sites": ["Co", "N", "Si"], "over_the_lowest_form_eV": {"r²SCAN": 0.95}}, {"form": "G", "N": {"height_A": -0.03, "neighbours_A": {"Si": [1.84], "Co": [1.93], "Ta": [2.0, 2.06, 2.09]}, "next_atom_beyond_those_A": 2.66, "Voronoi_volume_A3": 9.3, "Bader_charge_e": -1.83}, "atoms_between_sites": ["Co", "Co", "Co", "N", "Si", "Si"], "host_atoms_well_off_their_sites": 4, "over_the_lowest_form_eV": {"r²SCAN": 1.28}}, {"form": "H", "N": {"height_A": 0.19, "neighbours_A": {"Si": [1.82], "Ta": [1.95, 1.97, 2.05]}, "next_atom_beyond_those_A": 2.79, "Voronoi_volume_A3": 10.0, "Bader_charge_e": -1.9}, "over_the_lowest_form_eV": {"r²SCAN": 1.81}}], "main_hops": [{"hop": 1, "between_forms": ["G", "F"], "atoms_that_move_A": [["N", 1.7], ["Si", 0.92], ["Co", 0.86]], "N_at_the_top": {"height_A": -0.0, "neighbours_A": {"Si": [1.79], "Ta": [1.97, 2.03, 2.1]}, "next_atom_beyond_those_A": 2.41, "Voronoi_volume_A3": 10.0, "Bader_charge_e": -1.83}, "top_over_its_two_ends_eV": {"r²SCAN": [0.46, 0.79]}, "top_over_the_lowest_form_eV": {"r²SCAN": 1.74}}, {"hop": 2, "between_forms": ["E", "H"], "atoms_that_move_A": [["N", 1.39], ["Si", 0.96], ["Co", 0.83], ["Si", 0.8]], "N_at_the_top": {"height_A": 0.19, "neighbours_A": {"Si": [1.82], "Ta": [1.95, 1.97, 2.05]}, "next_atom_beyond_those_A": 2.79, "Voronoi_volume_A3": 10.0, "Bader_charge_e": -1.9}, "top": "Its higher end, as no barrier was found between the two.", "top_over_its_two_ends_eV": {"r²SCAN": [1.24, 0.0]}, "top_over_the_lowest_form_eV": {"r²SCAN": 1.81}}, {"hop": 3, "between_forms": ["H", "A"], "atoms_that_move_A": [["N", 1.81]], "N_at_the_top": {"height_A": -0.13, "neighbours_A": {"Co": [1.96], "Ta": [1.96, 2.01], "Si": [2.0]}, "next_atom_beyond_those_A": 2.43, "Voronoi_volume_A3": 9.7, "Bader_charge_e": -1.69}, "top_over_its_two_ends_eV": {"r²SCAN": [0.06, 1.86]}, "top_over_the_lowest_form_eV": {"r²SCAN": 1.86}}, {"hop": 4, "between_forms": ["D", "E"], "atoms_that_move_A": [["N", 2.55], ["Si", 1.01], ["Co", 0.89]], "N_at_the_top": {"height_A": -0.14, "neighbours_A": {"Si": [1.81], "Ta": [1.94, 2.03], "Co": [1.96]}, "next_atom_beyond_those_A": 2.63, "Voronoi_volume_A3": 10.1, "Bader_charge_e": -1.82}, "top_over_its_two_ends_eV": {"r²SCAN": [1.77, 1.3]}, "top_over_the_lowest_form_eV": {"r²SCAN": 1.87}}], "lowest_route_along_[-101]": {"highest_hop": 4, "migration_barrier_eV": {"r²SCAN": 1.87, "PBEsol": 1.76, "RPBE": 1.7}}, "lowest_route_along_[1-21]": {"highest_hop": 4, "migration_barrier_eV": {"r²SCAN": 1.87, "PBEsol": 1.76, "RPBE": 1.7}}}], "result": {"along [-101]": {"migration_barrier_eV": {"r²SCAN": 1.87, "PBEsol": 1.76, "RPBE": 1.7}}, "along [1-21]": {"migration_barrier_eV": {"r²SCAN": 1.87, "PBEsol": 1.76, "RPBE": 1.7}}, "log10_rates": {"about": "The common logarithm of (kT/h) exp(−E/kT), per second, with that migration barrier as E. The prefactor is assumed, and entropies and correlation are left out, so it may be off by a few powers of ten. It's for a defect that is already there.", "at_100_C": {"easiest direction": {"r²SCAN": -12.4, "PBEsol": -10.9, "RPBE": -10.1, "spread": 2.3}}, "at_400_C": {"easiest direction": {"r²SCAN": -0.9, "PBEsol": -0.0, "RPBE": 0.4, "spread": 1.3}}}}, "structures": {"of": "N as an interstitial, at the interface, relaxed in r²SCAN", "cell_A": [[9.3964, 3.255, 0.0], [-7.5171, 6.51, 0.0], [-0.1639, 0.9145, 26.5371]], "interface_at_z_A": 13.27, "symbols": "Si Si Si Si Si Si Si Co Co Co Co Co Co Co Si Si Si Si Si Si Si N N N N N N N N N N N N Ta Ta Ta Ta Ta Ta Ta Ta Ta Ta Ta Ta Si Si Si Si Si Si Si Co Co Co Co Co Co Co Si Si Si Si Si Si Si Si Si Si Si Si Si Si Co Co Co Co Co Co Co Si Si Si Si Si Si Si Si Si Si Si Si Si Si Co Co Co Co Co Co Co Si Si Si Si Si Si Si Si Si Si Si Si Si Si Co Co Co Co Co Co Co Si Si Si Si Si Si Si Ta Ta Ta Ta Ta Ta Ta Ta Ta Ta Ta Ta N N N N N N N N N N N N Ta Ta Ta Ta Ta Ta Ta Ta Ta Ta Ta Ta N N N N N N N N N N N N Ta Ta Ta Ta Ta Ta Ta Ta Ta Ta Ta Ta N", "lowest_form_A": [[1.67, 10.32, 25.23], [-2.22, 3.85, 25.54], [-4.14, 7.26, 25.21], [1.7, 3.81, 25.21], [-0.37, 7.23, 25.24], [5.19, 3.73, 25.2], [3.33, 7.01, 25.23], [-0.28, 9.35, 25.7], [5.3, 6.03, 25.63], [-5.94, 5.94, 25.7], [-0.35, 2.76, 25.63], [-2.2, 6.02, 25.65], [3.42, 2.76, 26.13], [1.46, 6.03, 25.7], [7.32, 3.99, 0.1], [-3.95, 4.06, 0.1], [1.69, 0.74, 0.13], [-0.13, 4.01, 0.1], [-2.02, 7.27, 0.14], [3.58, 4.04, 0.13], [1.71, 7.27, 0.1], [3.73, 4.38, 21.62], [-0.01, 7.63, 21.68], [0.94, 4.9, 21.61], [1.87, 2.2, 21.62], [-2.83, 8.19, 21.63], [-1.88, 5.46, 21.58], [-0.97, 2.74, 21.58], [-4.71, 6.03, 21.6], [5.61, 6.57, 21.57], [6.53, 3.84, 21.6], [1.85, 9.8, 21.67], [2.8, 7.1, 21.67], [5.26, 4.99, 23.02], [1.55, 8.18, 23.33], [2.44, 5.46, 23.11], [3.42, 2.76, 23.17], [-1.25, 8.77, 23.11], [-0.32, 5.97, 23.08], [0.57, 3.22, 23.02], [-3.07, 6.56, 23.03], [-2.21, 3.84, 23.08], [8.09, 4.4, 23.07], [-5.94, 7.06, 23.11], [4.4, 7.66, 23.07], [-5.81, 5.1, 1.58], [-0.17, 1.85, 1.57], [-2.04, 5.11, 1.58], [3.59, 1.86, 1.79], [1.7, 5.11, 1.58], [-0.16, 8.37, 1.58], [5.46, 5.12, 1.57], [1.71, 7.28, 2.35], [7.34, 4.04, 2.34], [-3.92, 4.03, 2.34], [1.68, 0.75, 2.37], [-0.17, 4.02, 2.35], [-2.01, 7.26, 2.38], [3.59, 4.07, 2.38], [1.68, 9.44, 3.15], [-2.05, 2.95, 3.14], [-3.92, 6.19, 3.15], [1.7, 2.94, 3.15], [-0.14, 6.18, 3.15], [5.48, 2.95, 3.14], [3.6, 6.23, 3.14], [-3.92, 4.04, 4.66], [-5.8, 7.29, 4.68], [-0.16, 4.03, 4.66], [-2.03, 7.29, 4.68], [3.59, 4.03, 4.68], [1.71, 7.29, 4.66], [7.35, 4.05, 4.66], [3.59, 6.2, 5.42], [1.7, 9.47, 5.44], [-2.04, 2.96, 5.44], [-3.91, 6.21, 5.43], [1.72, 2.95, 5.44], [-0.16, 6.2, 5.44], [5.48, 2.96, 5.43], [3.6, 8.38, 6.14], [-0.17, 1.87, 6.2], [-2.04, 5.13, 6.23], [3.6, 1.87, 6.2], [1.72, 5.12, 6.21], [-0.16, 8.38, 6.2], [5.48, 5.13, 6.2], [-2.06, 2.99, 7.73], [-3.88, 6.24, 7.71], [1.72, 2.96, 7.73], [-0.16, 6.21, 7.73], [5.48, 2.98, 7.71], [3.6, 6.19, 7.71], [1.71, 9.47, 7.72], [5.47, 5.12, 8.52], [3.66, 8.36, 8.42], [-0.2, 1.9, 8.52], [-2.03, 5.15, 8.57], [3.64, 1.9, 8.52], [1.72, 5.12, 8.52], [-0.19, 8.38, 8.51], [-3.88, 4.03, 9.3], [-5.8, 7.29, 9.11], [-0.16, 4.07, 9.33], [-2.04, 7.3, 9.34], [3.59, 4.05, 9.31], [1.74, 7.32, 9.18], [7.35, 4.03, 9.28], [-0.18, 1.91, 10.76], [-2.03, 5.16, 10.83], [3.59, 1.87, 10.77], [1.71, 5.13, 10.76], [-0.16, 8.41, 10.75], [5.52, 5.09, 10.76], [3.68, 8.4, 10.64], [7.26, 3.95, 11.72], [-3.78, 3.96, 11.76], [-5.83, 7.31, 11.32], [-0.16, 4.16, 11.82], [-2.13, 7.24, 11.91], [3.54, 4.1, 11.73], [1.81, 7.43, 11.44], [-1.93, 2.79, 12.22], [-4.18, 6.17, 12.25], [1.72, 2.84, 12.23], [-0.04, 6.42, 12.08], [5.33, 2.96, 12.17], [3.7, 6.24, 12.01], [1.77, 9.62, 12.22], [5.34, 4.93, 14.16], [1.54, 8.12, 14.38], [2.45, 5.4, 14.37], [3.45, 2.76, 14.29], [-1.22, 8.69, 14.36], [-0.4, 5.97, 14.45], [0.54, 3.31, 14.42], [-3.11, 6.57, 14.46], [-2.22, 3.89, 14.41], [8.12, 4.37, 14.34], [-5.96, 7.13, 14.26], [4.38, 7.66, 14.34], [3.75, 4.38, 15.76], [-0.01, 7.62, 15.88], [0.92, 4.91, 15.88], [1.86, 2.21, 15.79], [-2.82, 8.2, 15.85], [-1.92, 5.47, 15.92], [-0.99, 2.74, 15.85], [-4.72, 6.01, 15.82], [5.6, 6.55, 15.79], [6.56, 3.84, 15.78], [1.86, 9.8, 15.8], [2.8, 7.07, 15.84], [5.3, 4.92, 17.22], [1.55, 8.18, 17.29], [2.49, 5.46, 17.28], [3.43, 2.75, 17.25], [-1.27, 8.73, 17.28], [-0.33, 6.01, 17.31], [0.61, 3.28, 17.28], [-3.16, 6.56, 17.3], [-2.22, 3.83, 17.28], [8.12, 4.37, 17.26], [-5.97, 7.09, 17.25], [4.36, 7.63, 17.26], [3.74, 4.38, 18.71], [-0.01, 7.64, 18.75], [0.93, 4.92, 18.73], [1.87, 2.2, 18.72], [-2.84, 8.19, 18.73], [-1.9, 5.46, 18.74], [-0.96, 2.74, 18.72], [-4.73, 6.01, 18.72], [5.61, 6.55, 18.71], [6.55, 3.84, 18.71], [1.86, 9.8, 18.73], [2.8, 7.09, 18.74], [5.3, 4.92, 20.15], [1.55, 8.18, 20.23], [2.49, 5.47, 20.19], [3.43, 2.76, 20.18], [-1.27, 8.72, 20.19], [-0.32, 6.01, 20.19], [0.61, 3.29, 20.16], [-3.15, 6.56, 20.17], [-2.21, 3.84, 20.16], [8.12, 4.37, 20.17], [-5.97, 7.09, 20.18], [4.36, 7.64, 20.17], [2.72, 7.06, 13.17]], "top_of_the_easiest_route_A": [[1.67, 10.32, 25.23], [-2.22, 3.85, 25.54], [-4.14, 7.26, 25.21], [1.7, 3.81, 25.21], [-0.37, 7.23, 25.24], [5.19, 3.73, 25.2], [3.33, 7.01, 25.23], [-0.28, 9.35, 25.7], [5.3, 6.03, 25.63], [-5.94, 5.94, 25.7], [-0.35, 2.76, 25.63], [-2.2, 6.02, 25.65], [3.42, 2.76, 26.13], [1.46, 6.03, 25.7], [7.32, 3.99, 0.1], [-3.95, 4.06, 0.1], [1.69, 0.74, 0.13], [-0.13, 4.01, 0.1], [-2.02, 7.27, 0.14], [3.58, 4.04, 0.13], [1.71, 7.27, 0.1], [3.73, 4.38, 21.62], [-0.01, 7.63, 21.68], [0.94, 4.9, 21.61], [1.87, 2.2, 21.62], [-2.83, 8.19, 21.63], [-1.88, 5.46, 21.58], [-0.97, 2.74, 21.58], [-4.71, 6.03, 21.6], [5.61, 6.57, 21.57], [6.53, 3.84, 21.6], [1.85, 9.8, 21.67], [2.8, 7.1, 21.67], [5.26, 4.99, 23.02], [1.55, 8.18, 23.33], [2.44, 5.46, 23.11], [3.42, 2.76, 23.17], [-1.25, 8.77, 23.11], [-0.32, 5.97, 23.08], [0.57, 3.22, 23.02], [-3.07, 6.56, 23.03], [-2.21, 3.84, 23.08], [8.09, 4.4, 23.07], [-5.94, 7.06, 23.11], [4.4, 7.66, 23.07], [-5.85, 5.14, 1.58], [-0.22, 1.88, 1.57], [-2.08, 5.15, 1.58], [3.53, 1.91, 1.79], [1.66, 5.15, 1.58], [-0.21, 8.41, 1.58], [5.42, 5.16, 1.57], [1.66, 7.32, 2.34], [7.29, 4.08, 2.34], [-3.97, 4.08, 2.34], [1.62, 0.79, 2.38], [-0.22, 4.06, 2.34], [-2.07, 7.31, 2.38], [3.54, 4.12, 2.38], [1.62, 9.49, 3.15], [-2.11, 3.0, 3.14], [-3.99, 6.24, 3.15], [1.64, 3.0, 3.14], [-0.21, 6.23, 3.14], [5.42, 3.0, 3.14], [3.53, 6.28, 3.15], [-4.04, 4.14, 4.66], [-5.92, 7.39, 4.68], [-0.28, 4.12, 4.65], [-2.16, 7.39, 4.68], [3.48, 4.14, 4.68], [1.59, 7.38, 4.66], [7.24, 4.14, 4.66], [3.47, 6.32, 5.44], [1.59, 9.56, 5.43], [-2.17, 3.06, 5.43], [-4.04, 6.32, 5.44], [1.6, 3.06, 5.42], [-0.29, 6.29, 5.42], [5.35, 3.06, 5.43], [3.47, 8.49, 6.19], [-0.29, 1.98, 6.17], [-2.17, 5.24, 6.22], [3.47, 1.98, 6.21], [1.59, 5.23, 6.2], [-0.29, 8.48, 6.17], [5.34, 5.24, 6.19], [-2.25, 3.14, 7.72], [-4.08, 6.39, 7.73], [1.53, 3.11, 7.71], [-0.34, 6.34, 7.72], [5.28, 3.14, 7.72], [3.4, 6.37, 7.72], [1.54, 9.63, 7.72], [5.27, 5.32, 8.5], [3.45, 8.54, 8.49], [-0.38, 2.07, 8.47], [-2.22, 5.3, 8.56], [3.4, 2.07, 8.52], [1.53, 5.26, 8.52], [-0.38, 8.52, 8.45], [-4.08, 4.22, 9.33], [-6.0, 7.47, 9.2], [-0.35, 4.24, 9.33], [-2.27, 7.47, 9.29], [3.41, 4.23, 9.32], [1.53, 7.46, 9.16], [7.14, 4.2, 9.18], [-0.42, 2.11, 10.69], [-2.22, 5.35, 10.83], [3.33, 2.09, 10.77], [1.5, 5.34, 10.78], [-0.48, 8.55, 10.68], [5.23, 5.38, 10.76], [3.44, 8.58, 10.73], [7.04, 4.17, 11.48], [-4.01, 4.23, 11.8], [-6.13, 7.54, 11.5], [-0.38, 4.33, 11.86], [-2.38, 7.53, 11.73], [3.41, 4.38, 11.77], [1.53, 7.53, 11.4], [-2.17, 2.95, 12.16], [-4.32, 6.43, 12.23], [1.6, 3.22, 12.14], [-0.37, 6.64, 12.17], [5.19, 3.18, 12.12], [3.37, 6.58, 12.23], [1.32, 9.6, 12.02], [5.33, 4.93, 14.2], [1.58, 8.06, 14.28], [2.5, 5.38, 14.36], [3.47, 2.75, 14.25], [-1.2, 8.66, 14.29], [-0.29, 5.89, 14.49], [0.58, 3.26, 14.41], [-3.03, 6.53, 14.4], [-2.19, 3.87, 14.42], [8.07, 4.4, 14.34], [-5.82, 7.09, 14.4], [4.42, 7.66, 14.37], [3.77, 4.35, 15.77], [0.02, 7.61, 15.83], [0.96, 4.86, 15.89], [1.91, 2.19, 15.82], [-2.78, 8.16, 15.81], [-1.86, 5.45, 15.92], [-0.97, 2.71, 15.86], [-4.66, 5.98, 15.87], [5.62, 6.53, 15.82], [6.55, 3.81, 15.78], [1.88, 9.77, 15.79], [2.83, 7.05, 15.81], [5.32, 4.9, 17.23], [1.57, 8.16, 17.26], [2.51, 5.44, 17.27], [3.46, 2.73, 17.25], [-1.25, 8.71, 17.25], [-0.3, 5.99, 17.32], [0.63, 3.26, 17.29], [-3.12, 6.54, 17.29], [-2.2, 3.81, 17.29], [8.14, 4.35, 17.26], [-5.95, 7.07, 17.28], [4.38, 7.61, 17.27], [3.76, 4.36, 18.71], [0.0, 7.63, 18.74], [0.95, 4.9, 18.74], [1.88, 2.19, 18.72], [-2.82, 8.18, 18.72], [-1.88, 5.45, 18.74], [-0.95, 2.73, 18.73], [-4.7, 6.0, 18.73], [5.62, 6.53, 18.71], [6.57, 3.82, 18.71], [1.87, 9.78, 18.73], [2.81, 7.08, 18.73], [5.31, 4.91, 20.15], [1.56, 8.17, 20.23], [2.5, 5.46, 20.19], [3.44, 2.75, 20.18], [-1.26, 8.71, 20.18], [-0.31, 6.0, 20.19], [0.62, 3.28, 20.17], [-3.14, 6.55, 20.17], [-2.2, 3.83, 20.16], [8.13, 4.36, 20.17], [-5.97, 7.08, 20.19], [4.37, 7.64, 20.18], [0.3, 0.98, 13.12]]}, "run_times": ["search for forms and paths on the learned potential PET-MAD, 3 runs (190 atoms): 71 to 7,126 s each on 16 vCPUs (AMD EPYC, AMD EPYC 9755).", "r²SCAN relaxations of forms, paths and saddles in the DFT code, 14 runs (190 atoms): 370 to 6,020 s each on 8 vCPUs (AMD EPYC, AMD EPYC 9755, Intel Xeon 6975P-C).", "r²SCAN relaxations of forms, paths and saddles in the DFT code, in which at least one calculation stopped for want of memory, 24 runs: 607 to 3,917 s each on 8 vCPUs (AMD EPYC, AMD EPYC 9755, Intel Xeon).", "r²SCAN relaxations of forms, paths and saddles in the DFT code, 24 runs (190 atoms): 588 to 3,340 s each on 16 vCPUs (AMD EPYC, AMD EPYC 9755, Intel Xeon 6975P-C, Intel Xeon Platinum 8259CL, Intel Xeon Platinum 8488C).", "search for forms and paths on the learned potential PET-MAD, 21 runs (190 atoms): 2 to 3,581 s each on 8 vCPUs (AMD EPYC, AMD EPYC 9755).", "r²SCAN relaxations of forms, paths and saddles in the DFT code, 39 runs (190 atoms): 11 to 109 s each on one H100.", "force constants on the learned potential PET-MAD, from which DFT's optimiser starts, 22 runs (190 atoms): 71 to 140 s each on 8 vCPUs (AMD EPYC, AMD EPYC 9755, Intel Xeon).", "r²SCAN single point, with a search for lower electronic states, in the DFT code, 11 runs (190 atoms): 67 to 77 s each on one H100.", "PBEsol stresses of the perfect crystal, for its lattice, in the DFT code (3 atoms): 6 s on 16 vCPUs (AMD EPYC).", "PBEsol single point, with a search for lower electronic states, in the DFT code, 3 runs (190 atoms): 30 to 36 s each on one H100.", "RPBE stresses of the perfect crystal, for its lattice, in the DFT code (3 atoms): 6 s on 16 vCPUs (AMD EPYC).", "RPBE single point, with a search for lower electronic states, in the DFT code, 3 runs (190 atoms): 31 to 32 s each on one H100.", "r²SCAN single point, with a search for lower electronic states, in the DFT code (189 atoms): 73 s on one H200.", "PBEsol single point, with a search for lower electronic states, in the DFT code (189 atoms): 31 s on one H200.", "RPBE single point, with a search for lower electronic states, in the DFT code (189 atoms): 32 s on one H200.", "r²SCAN single point, with a search for lower electronic states, in the DFT code (96 atoms): 340 s on 8 vCPUs (AMD EPYC).", "PBEsol single point, with a search for lower electronic states, in the DFT code (96 atoms): 219 s on 8 vCPUs (AMD EPYC).", "RPBE single point, with a search for lower electronic states, in the DFT code (96 atoms): 174 s on 8 vCPUs (AMD EPYC)."]}